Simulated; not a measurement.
{"formula": "Y2Al3Sn4", "space_group": "Cmce", "property": "relaxed structure and formation energy", "method": {"name": "r²SCAN", "program": "dft", "known_error": "On alloys and other crystals with few anions or none in our tests, it missed measured formation enthalpies by 0.05 eV per atom and volumes by 1.5% on average. Its competing phases and elements may have used any of our builds. Put on one zero, their energies agreed within 0.13 meV per atom in nine of ten, but about one magnetic run in fifty ended in another state."}, "notes": ["A learned potential took the relaxation's first steps, and DFT finished it. No distortion of lower symmetry was looked for, except any that an order of spins or orbitals brings, so the crystal may be unstable against one.", "The values with spin–orbit coupling rest on a further run, with no atom moved. All the others leave it out.", "The hull is built from a list of measured and predicted phases of these elements, in the same method. Most of those were relaxed by a learned potential and then loosely by DFT, which in a few left the potential's cell as it was.", "In our tests the cohesive energies of 22 transition metals missed by 0.4 eV per atom on average, and a compound carries its elements' errors in proportion.", "The states at the Fermi level are averaged over about 0.1 eV.", "A label such as Al1 counts that element's sites, in the structure's order.", "The formation energy is relative to hcp Y (ferromagnetic in r²SCAN, unlike the real metal; the moments lower that metal by about 40 meV per Y atom), fcc Al and grey Sn.", "Our list of phases has no other structure of this formula, so none was compared.", "r²SCAN puts grey tin, the reference for Sn, about 0.1 eV per atom too far below white tin, the metal (against the real difference in Mehl et al., arXiv:2010.07168). So a metal's formation energy can be about 0.1 eV too high for each Sn atom, as our fit to measured intermetallics also finds, with a wide scatter. That changes its energy above the hull only where elemental Sn is a competing phase."], "values": {"formation_energy_eV_per_atom": -0.299, "energy_above_hull_meV_per_atom": 127, "cohesive_energy_eV_per_atom": 3.86, "band_gap_eV": 0.0, "states_at_fermi_level_per_eV_per_atom": 0.32, "unenhanced_sommerfeld_coefficient_mJ_per_K2_per_mol_of_atoms": 0.76, "density_g_per_cm3": 5.78, "volume_Å3_per_atom": 23.43, "magnetic_order": "none", "formation_energy_with_spin_orbit_eV_per_atom": -0.299, "band_gap_with_spin_orbit_eV": 0.0, "states_at_fermi_level_with_spin_orbit_per_eV_per_atom": 0.33, "dimensions_of_bonding": 3, "is_polar": false, "nearest_neighbours_Å": {"Al–Sn": 2.73, "Y–Sn": 3.25}, "neighbours": {"Y": "8 Sn at 3.25 to 3.43 Å, 6 Al (2 at 3.32, 2 at 3.59 and 2 at 3.72 Å) and 1 Y at 3.88 Å", "Al1": "6 Sn (4 at 2.76 and 2 at 2.87 Å) and 4 Y at 3.72 Å", "Al2": "5 Sn (1 at 2.73, 2 at 2.77 and 2 at 3.09 Å), 2 Al at 3.17 Å and 4 Y (2 at 3.32 and 2 at 3.59 Å)", "Sn1": "3 Al (1 at 2.73 and 2 at 2.76 Å), 2 Sn at 3.17 Å and 4 Y (2 at 3.31 and 2 at 3.43 Å)", "Sn2": "5 Al (2 at 2.77, 1 at 2.87 and 2 at 3.09 Å) and 4 Y (1 at 3.25, 2 at 3.34 and 1 at 3.36 Å)"}, "lowest_mixture_of_other_formulas": [{"formula": "YSn2", "space_group": "Cmcm", "share_of_atoms": 0.667, "formation_energy_eV_per_atom": -0.639, "structure_is_from": "the Materials Project"}, {"formula": "Al", "share_of_atoms": 0.333}], "energy_above_that_mixture_meV_per_atom": 127}, "structure": {"cell": {"a": 6.344, "b": 15.449, "c": 8.605}, "sites": [["Y", "8f", 0, 0.1181, 0.4237], ["Al", "4a", 0, 0, 0], ["Al", "8e", 0.25, 0.2802, 0.25], ["Sn", "8e", 0.25, 0.4566, 0.25], ["Sn", "8f", 0, 0.1836, 0.0513]], "relaxed_in": "r²SCAN", "before_relaxation": {"source": "a guess, made by putting other elements into a known structure and scaling its cell", "space_group": "Cmce", "cell": {"a": 6.286, "b": 15.769, "c": 8.349}, "sites": [["Y", "8f", 0, 0.1146, 0.4182], ["Al", "4a", 0, 0, 0], ["Al", "8e", 0.25, 0.2843, 0.25], ["Sn", "8e", 0.25, 0.4506, 0.25], ["Sn", "8f", 0, 0.1871, 0.054]]}}, "notes_on_the_results": {"notes": ["No lower state came from starting with parallel or opposed spins."]}, "run_times": {"relaxation_and_ground_state": ["The learned potential PET-MAD, first guess at the structure, which DFT may not use (18 atoms): 12 s on 4 vCPUs (AMD EPYC).", "r²SCAN single point, 2 runs (18 atoms): 15 s (80 k-points, light settings) and 25 s (24 k-points, spin-polarised) on 4 vCPUs (AMD EPYC).", "r²SCAN single point, 8 runs: from 7 s (18 atoms, 80 k-points, spin-polarised, light settings) to 21 s (36 atoms, 40 k-points, spin-polarised, light settings) on 16 vCPUs (AMD EPYC), summing to 1.9 min.", "r²SCAN relaxation (18 atoms, 96 k-points, 6 steps): 18 s on 16 vCPUs (AMD EPYC).", "r²SCAN single point with band energies (18 atoms, 120 k-points, bands at 108 k-points): 20 s on 16 vCPUs (AMD EPYC).", "r²SCAN single point with density of states (18 atoms, 48 k-points, 384-point k-mesh for the density of states): 14 s on 16 vCPUs (AMD EPYC).", "r²SCAN+SOC single point with density of states (18 atoms, 48 k-points, 384-point k-mesh for the density of states): 45 s on 16 vCPUs (AMD EPYC).", "Together these used 59 vCPU-minutes."]}}